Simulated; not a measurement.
{"formula": "FePd2Pt", "space_group": "P2_1/m", "property": "electric field gradients and quadrupole couplings", "method": {"name": "r²SCAN", "program": "our DFT code", "known_error": "These runs use our DFT code's usual PAW data, as the ground state did."}, "notes": ["The gradients are for atoms at rest. Vzz is the tensor's principal value of largest size. A coupling is the size of eQVzz/h, for the isotope's tabulated quadrupole moment Q (Stone, IAEA, INDC(NDS)-0833, 2021). A site's number counts its element's sites in the structure's order.", "Spin–orbit coupling is left out, which can move the gradients at and beside Pt. In our tests it moved some heavy elements' by next to nothing, and Bi's in Bi₂Se₃ by over half.", "We haven't compared a gradient at Pt with measurement, so the known error doesn't cover it.", "The gradients are those of the magnetic state, whose order, uneven filling of the orbitals or slight distortion can give a site a gradient or an asymmetry that the structure's symmetry forbids. Where it makes a site's atoms differ, the largest is given. An NQR line leaves out the hyperfine field of that order, which would split it.", "The remaining notes are on the crystal's structure and ground state.", "r²SCAN puts the magnetic metals Cr, Fe and Co too low in energy beside many of their compounds, so one that has been made can seem unstable, most of all where that element is among its competing phases.", "r²SCAN can give a metal moments that are too large, or that the real one lacks, and can choose the wrong order."], "caution": "Some of these results are doubtful; see the notes after them.", "values": {"sites": {"Fe": {"Vzz_1e21_V_per_m2": 2.54, "asymmetry": 0.36}, "Pd1": {"Vzz_1e21_V_per_m2": 3.32, "asymmetry": 0.29, "isotope": "105Pd", "quadrupole_coupling_size_MHz": 52.9, "highest_NQR_line_MHz": 15.6}, "Pd2": {"Vzz_1e21_V_per_m2": 1.85, "asymmetry": 0.46, "isotope": "105Pd", "quadrupole_coupling_size_MHz": 29.5, "highest_NQR_line_MHz": 8.53}, "Pt": {"Vzz_1e21_V_per_m2": 4.14, "asymmetry": 0.82, "Vzz_axis": "at 57° to its shortest bond (to Fe)"}}}, "structure": {"cell": {"a": 5.454, "b": 3.871, "c": 5.51, "beta": 93.41}, "sites": [["Fe", "2e", 0.1454, 0.25, 0.3581], ["Pd", "2e", 0.1127, 0.25, 0.8602], ["Pd", "2e", 0.6229, 0.25, 0.8768], ["Pt", "2e", 0.6521, 0.25, 0.3903]], "relaxed_in": "r²SCAN", "starting_structure": "a calculated one from the Alexandria database"}, "ground_state": {"method": "r²SCAN", "program": "our DFT code", "energy_above_hull_meV_per_atom": 6, "magnetic_order": "ferromagnetic"}, "notes_on_the_results": {"notes": ["By Löwdin's projections in our DFT code, Pt's d orbitals hold 9.06 electrons, and dxy + dx²−y² − (dxz + dyz)/2 − dz² is −0.01, with z along the axis of Vzz. These counts move charge from anions to cations, so they compare only between sites with like neighbours, and to about 0.03 electron. A positive imbalance makes Vzz more positive, but uneven p orbitals, which aren't counted, often outweigh it.", "The gradient at Pd1, Pd2 and Pt is what is left of large parts that cancel. In our repeats of gradients over 0.3 × 10²¹ V/m² that passed our other checks, our DFT code's and VASP's sizes differed by over a quarter at 3 of 36 sites of Pd.", "At Fe, Pd1 and Pd2, a coarser mesh of k-points may change the gradient by up to a quarter, or by 0.04 × 10²¹ V/m² where it is small.", "Where the asymmetry is near 1, Vzz's sign and axis say little."]}, "run_times": {"this_property": ["Our DFT code, r²SCAN single point with electric field gradients (8 atoms, 3,300 k-points, spin-polarised): 3.4 min on 16 vCPUs (Intel Xeon).", "Our DFT code, r²SCAN single point with electric field gradients on a coarser k-mesh as a check (8 atoms, 1,584 k-points, spin-polarised): 2.0 min on 16 vCPUs (Intel Xeon).", "Our DFT code, r²SCAN single point (8 atoms, 756 k-points, spin-polarised): 92 s on 16 vCPUs (Intel Xeon).", "Together these used 1.9 vCPU-hours."]}}